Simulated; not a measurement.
{"material": "amorphous SiO₂/largely crystalline HfO₂ with an oxide layer of 75% Nb and 25% Lu", "family": "dipole layers between amorphous silica and largely crystalline hafnia", "design": {"dopant": "Lu", "codopant": "Nb", "share": 75}, "added_cations_1e14_per_cm2": {"Lu": 1.81, "Nb": 5.44}, "method": "Learned potentials made this structure. NEP89 quenched the two films, and PET-MAD relaxed them, and then, with every mass set to 25 u, melted the middle of the stack at 5000 K, held it at 3200 K for 4.5 ps, cooled it to 1400 K in 9 ps and then to 100 K, and relaxed it. r²SCAN at 500 eV (PAW, Γ point, dipole correction) then relaxed it for up to 12 steps, towards 0.12 eV/Å. Atoms tagged 0 stayed where the potentials put them, and those tagged 2 moved as one body. The undoped stacks' and crystalline oxides' values were calculated beforehand in the DFT code, with the same PAW files. A threshold shift is the vacuum step of a blank, which is the same stack with a layer of HfO₂, less this stack's.", "check_against_measurements": "This method missed its check: for six elements, differences between mean shifts were 0.32 V off, where 0.25 was allowed and predicting no change gives 0.44. That supports a large change's direction, and not its size. The other quantities are unchecked. No measured shift was compared for Lu. No measured shift was compared for Nb.", "limits": "There is no silicon channel, gate metal or fixed charge, and the layer was put at the interface by hand. The potentials have no explicit long-range electrostatics. PET-MAD's energies favour large dipoles more than r²SCAN's do, so it probably exaggerates differences between layers. The slab's free faces can set its gap. The melt's height is fixed by an assumed volume for each oxide, which the added thickness mostly repeats.", "note": "This is one small glass. Its step scatters from glass to glass by 0.6 to 1.2 V, depending on the layer, so only the mean of many is a prediction. A state's shares are as the DFT code divides it among the atoms, and another division would give other shares.", "zero_of_the_shifts": "The blank only adds HfO₂ to HfO₂, which should shift nothing, yet its vacuum step lies 0.26 ± 0.05 V from that of the stack with no layer, for an unknown cause. So the zero of these shifts is unsure by about that much, and those from the blank were mostly more negative than the measured ones. This layer's mean shift is negative from the blank and positive from the stack with no layer, so the calculation doesn't show which way it moves a threshold.", "threshold_shift_of_all_cells_V": {"mean": -0.07, "standard_error": 0.066, "cells": 128, "mean_from_the_stack_with_no_layer": 0.194}, "r2SCAN": {"vacuum_step_hafnia_less_silica_eV": -0.354, "slab_gap_eV": 2.795, "highest_filled_state_shares": {"O": 0.92, "Si": 0.04, "Hf": 0.0, "Lu": 0.02, "Nb": 0.01}, "lowest_empty_state_shares": {"O": 0.33, "Si": 0.04, "Hf": 0.0, "Lu": 0.0, "Nb": 0.63}, "threshold_shift_V": -0.612, "largest_force_left_eV_per_angstrom": 0.968, "dopants": {"Lu": {"effective_coordination_number": 4.63, "oxygen_bond_angstrom": 2.15, "share_of_its_oxygens_on_Si": 0.4, "share_of_its_oxygens_on_Hf": 0.5}, "Nb": {"effective_coordination_number": 5.15, "oxygen_bond_angstrom": 1.952, "share_of_its_oxygens_on_Si": 0.27, "share_of_its_oxygens_on_Hf": 0.58}}, "Si_O_Si_bridges": 41, "oxygens_on_one_Si": 14, "O_O_bonds": 0}, "HSE06_on_that_structure": {"vacuum_step_hafnia_less_silica_eV": -0.362, "slab_gap_eV": 3.85}, "structure_from_the_learned_potentials": {"cell_angstrom": [10.5, 10.5, 30.0], "elements": "O Si Si Si O O O Si O O O O O O O Si O O Si Si O O Si O O Si O O Si O Si O Si O Si O O O Si O O O O O Si Si O O O Si O O O O Si O O Si O O O O O Si O Si O Si Si Si O O O O Hf O O O Hf Hf O Hf O Hf Hf O O Hf O O O O Hf O O O O Hf Hf O O O Hf O O Hf O O O O Hf O Hf Hf O O Hf Hf Hf O O O O O O O O O Hf O O Hf Hf Hf Hf O O O O Hf O O O O O O O O O O O O O O Lu Nb O Nb O Nb Nb Nb O Lu O O O O O Nb", "tags": "00010101100101010011101101110001011110000001000010010101011110101100010112121211111222221212111212222222112122211212121121221211112122121122211111111111111111111111111111", "positions_angstrom": [[7.743, 0.365, 5.786], [9.655, 6.299, 8.405], [7.18, 1.645, 6.661], [5.497, 10.188, 14.707], [1.966, 5.513, 5.988], [2.722, 3.716, 9.991], [10.245, 7.582, 7.62], [2.553, 9.089, 10.468], [2.249, 3.696, 12.846], [6.762, 8.245, 5.592], [7.498, 1.3, 8.239], [9.372, 2.565, 10.207], [8.402, 5.485, 7.754], [2.391, 1.056, 13.754], [0.429, 5.288, 8.327], [9.145, 3.22, 14.408], [3.124, 0.401, 7.013], [3.268, 7.054, 7.751], [9.093, 7.094, 11.504], [2.896, 4.279, 11.519], [4.869, 9.379, 13.401], [9.973, 4.476, 6.035], [4.223, 8.127, 12.531], [8.299, 1.029, 12.112], [5.882, 6.712, 7.579], [8.356, 2.756, 11.489], [5.246, 6.847, 12.527], [7.148, 10.087, 10.337], [1.796, 0.036, 7.883], [5.55, 1.588, 6.462], [4.544, 6.226, 8.337], [1.351, 8.067, 10.79], [3.195, 3.532, 8.429], [8.731, 8.685, 11.756], [1.542, 7.015, 11.988], [9.782, 0.001, 10.156], [7.052, 3.658, 11.12], [1.057, 1.199, 8.777], [6.973, 10.341, 8.788], [4.412, 6.795, 5.452], [4.245, 4.676, 7.955], [9.366, 8.758, 5.601], [4.045, 2.17, 8.538], [2.264, 5.756, 11.34], [7.913, 9.271, 6.181], [8.308, 4.665, 6.357], [7.144, 5.593, 5.554], [2.264, 9.379, 8.928], [2.259, 0.618, 17.122], [2.872, 6.86, 6.173], [5.365, 10.351, 8.43], [5.188, 6.144, 9.867], [7.734, 9.245, 7.83], [2.439, 10.323, 11.468], [6.051, 6.814, 5.967], [0.87, 1.718, 11.474], [7.751, 3.126, 6.331], [8.553, 10.156, 11.133], [10.38, 2.145, 14.517], [4.005, 8.481, 10.929], [7.772, 6.212, 11.85], [1.903, 3.441, 7.417], [9.348, 6.762, 9.925], [0.908, 4.65, 6.894], [9.667, 10.314, 16.071], [1.5, 0.603, 12.522], [0.64, 10.018, 6.912], [0.274, 8.526, 6.42], [4.538, 0.976, 7.58], [0.092, 1.429, 10.088], [1.712, 7.989, 5.782], [8.503, 9.295, 18.586], [8.812, 4.092, 20.589], [2.166, 5.761, 22.726], [9.83, 2.239, 20.423], [10.139, 2.266, 22.52], [7.135, 9.917, 14.822], [2.167, 9.262, 22.729], [4.676, 2.236, 20.414], [4.537, 5.799, 20.397], [5.927, 2.202, 18.646], [10.002, 5.829, 20.332], [9.739, 7.748, 16.945], [3.633, 9.26, 24.127], [6.297, 0.517, 23.025], [7.412, 2.269, 22.727], [4.884, 5.767, 22.542], [6.297, 7.515, 23.025], [8.55, 5.724, 18.701], [4.928, 0.514, 24.499], [3.433, 0.47, 20.677], [7.743, 4.017, 24.543], [10.08, 9.189, 20.354], [6.054, 3.863, 20.811], [0.791, 4.089, 20.872], [7.41, 9.267, 22.73], [0.818, 9.63, 18.836], [3.632, 2.26, 24.127], [8.889, 2.266, 24.107], [10.182, 7.516, 24.474], [7.741, 0.518, 24.542], [10.138, 5.765, 22.52], [3.632, 5.761, 24.124], [4.884, 9.266, 22.543], [0.695, 7.468, 20.853], [6.541, 2.133, 16.455], [2.484, 7.51, 24.543], [3.44, 9.612, 18.678], [2.485, 4.011, 24.542], [4.928, 7.512, 24.5], [1.053, 0.511, 23.008], [3.323, 5.305, 18.61], [9.159, 0.303, 14.225], [1.053, 4.011, 23.005], [0.82, 0.526, 20.891], [2.484, 0.51, 24.548], [7.287, 4.014, 19.184], [8.889, 5.764, 24.107], [2.1, 3.82, 19.361], [8.817, 0.389, 20.604], [10.183, 4.012, 24.476], [7.195, 7.581, 16.912], [10.18, 0.515, 24.475], [4.928, 4.014, 24.501], [6.02, 7.481, 20.928], [4.885, 2.267, 22.544], [6.024, 0.642, 20.873], [3.257, 2.224, 18.934], [4.529, 9.149, 20.446], [3.528, 7.47, 20.431], [2.167, 2.259, 22.729], [7.17, 7.495, 19.219], [1.052, 7.512, 23.005], [8.888, 9.265, 24.107], [7.286, 0.49, 19.278], [7.412, 5.766, 22.728], [3.513, 3.988, 20.787], [7.98, 2.158, 14.957], [7.743, 7.515, 24.542], [6.297, 4.016, 23.026], [10.138, 9.265, 22.52], [0.176, 10.283, 13.072], [8.747, 7.536, 20.467], [8.4, 2.248, 18.947], [2.675, 7.672, 13.034], [9.299, 4.568, 15.201], [0.952, 6.344, 15.512], [4.697, 9.499, 15.963], [6.048, 9.226, 19.102], [1.691, 9.168, 15.412], [10.462, 6.77, 12.423], [6.033, 5.788, 19.02], [7.205, 0.404, 17.168], [0.747, 5.343, 18.484], [8.374, 5.759, 16.619], [8.179, 9.216, 16.643], [4.536, 4.345, 11.799], [6.003, 5.448, 11.399], [5.329, 1.296, 15.058], [3.029, 9.456, 16.801], [2.039, 0.555, 19.221], [0.222, 8.048, 15.394], [2.845, 7.5, 17.079], [1.932, 2.824, 14.642], [9.137, 8.494, 14.505], [2.474, 4.204, 16.282], [7.106, 4.008, 17.006], [0.773, 2.208, 18.998], [8.938, 3.467, 12.813], [2.074, 5.791, 17.135]]}, "structure_after_r2SCAN": {"cell_angstrom": [10.5, 10.5, 30.0], "elements": "O Si Si Si O O O Si O O O O O O O Si O O Si Si O O Si O O Si O O Si O Si O Si O Si O O O Si O O O O O Si Si O O O Si O O O O Si O O Si O O O O O Si O Si O Si Si Si O O O O Hf O O O Hf Hf O Hf O Hf Hf O O Hf O O O O Hf O O O O Hf Hf O O O Hf O O Hf O O O O Hf O Hf Hf O O Hf Hf Hf O O O O O O O O O Hf O O Hf Hf Hf Hf O O O O Hf O O O O O O O O O O O O O O Lu Nb O Nb O Nb Nb Nb O Lu O O O O O Nb", "tags": "00010101100101010011101101110001011110000001000010010101011110101100010112121211111222221212111212222222112122211212121121221211112122121122211111111111111111111111111111", "positions_angstrom": [[7.743, 0.365, 5.786], [9.655, 6.299, 8.405], [7.18, 1.645, 6.661], [5.277, 10.08, 14.381], [1.966, 5.513, 5.988], [2.75, 3.723, 10.018], [10.245, 7.582, 7.62], [2.48, 8.733, 10.341], [2.59, 3.072, 12.966], [6.762, 8.245, 5.592], [7.498, 1.3, 8.239], [9.434, 2.533, 10.142], [8.402, 5.485, 7.754], [2.249, 0.507, 13.685], [0.429, 5.288, 8.327], [9.162, 3.016, 14.293], [3.124, 0.401, 7.013], [3.268, 7.054, 7.751], [9.026, 7.063, 11.488], [2.892, 3.944, 11.675], [4.762, 9.391, 12.981], [9.973, 4.476, 6.035], [4.239, 8.012, 12.297], [8.259, 1.022, 11.961], [5.882, 6.712, 7.579], [8.373, 2.699, 11.387], [5.334, 6.817, 12.443], [7.111, 10.064, 10.317], [1.796, 0.036, 7.883], [5.55, 1.588, 6.462], [4.544, 6.226, 8.337], [1.559, 7.385, 10.463], [3.195, 3.532, 8.429], [8.597, 8.614, 11.623], [1.542, 6.736, 11.977], [9.744, -0.062, 10.054], [7.054, 3.577, 11.029], [1.057, 1.199, 8.777], [6.973, 10.341, 8.788], [4.412, 6.795, 5.452], [4.245, 4.676, 7.955], [9.366, 8.758, 5.601], [4.045, 2.17, 8.538], [1.836, 5.192, 11.875], [7.913, 9.271, 6.181], [8.308, 4.665, 6.357], [7.144, 5.593, 5.554], [2.264, 9.379, 8.928], [2.024, 0.482, 16.472], [2.872, 6.86, 6.173], [5.365, 10.351, 8.43], [5.194, 6.09, 9.851], [7.734, 9.245, 7.83], [2.062, 9.784, 11.449], [6.051, 6.814, 5.967], [0.871, 1.506, 11.468], [7.751, 3.126, 6.331], [8.54, 10.112, 11.064], [10.334, 1.879, 14.409], [4.014, 8.327, 10.7], [7.823, 6.066, 11.88], [1.903, 3.441, 7.417], [9.369, 6.711, 9.936], [0.908, 4.65, 6.894], [9.47, 9.971, 15.812], [1.297, 0.254, 12.467], [0.64, 10.018, 6.912], [0.274, 8.526, 6.42], [4.538, 0.976, 7.58], [0.088, 1.352, 10.069], [1.712, 7.989, 5.782], [8.286, 8.886, 18.151], [8.466, 3.775, 20.139], [1.808, 5.451, 22.23], [9.523, 1.965, 19.913], [9.781, 1.956, 22.023], [6.919, 9.871, 14.431], [1.809, 8.952, 22.233], [4.336, 1.943, 19.932], [4.143, 5.557, 19.91], [5.631, 1.884, 18.184], [9.664, 5.529, 19.876], [9.562, 7.274, 16.367], [3.274, 8.95, 23.63], [5.939, 0.208, 22.528], [7.054, 1.959, 22.231], [4.526, 5.457, 22.046], [5.939, 7.205, 22.529], [8.199, 5.438, 18.285], [4.569, 0.204, 24.003], [3.065, 0.192, 20.225], [7.385, 3.708, 24.047], [9.78, 8.865, 19.838], [5.719, 3.523, 20.353], [0.464, 3.757, 20.308], [7.051, 8.957, 22.233], [0.574, 9.337, 18.309], [3.274, 1.95, 23.63], [8.531, 1.956, 23.611], [9.823, 7.206, 23.978], [7.383, 0.208, 24.046], [9.78, 5.455, 22.023], [3.273, 5.451, 23.628], [4.526, 8.956, 22.047], [0.36, 7.177, 20.355], [6.367, 1.864, 16.176], [2.126, 7.2, 24.046], [3.172, 9.458, 18.139], [2.126, 3.701, 24.046], [4.57, 7.202, 24.003], [0.694, 0.201, 22.511], [2.934, 5.182, 18.209], [8.939, 0.173, 14.1], [0.694, 3.701, 22.508], [0.498, 0.234, 20.379], [2.126, 0.2, 24.051], [6.951, 3.728, 18.778], [8.531, 5.455, 23.611], [1.808, 3.532, 18.746], [8.522, 0.092, 20.117], [9.825, 3.702, 23.979], [6.873, 7.302, 16.504], [9.822, 0.205, 23.979], [4.57, 3.704, 24.004], [5.648, 7.192, 20.441], [4.527, 1.958, 22.047], [5.675, 0.326, 20.383], [2.962, 1.911, 18.417], [4.204, 8.895, 19.954], [3.168, 7.26, 19.971], [1.809, 1.949, 22.232], [6.846, 7.188, 18.794], [0.694, 7.202, 22.508], [8.53, 8.955, 23.611], [6.995, 0.143, 18.847], [7.053, 5.456, 22.231], [3.182, 3.689, 20.218], [7.908, 1.988, 14.73], [7.384, 7.205, 24.045], [5.939, 3.706, 22.529], [9.779, 8.955, 22.023], [-0.123, 10.046, 12.899], [8.4, 7.225, 20.058], [8.086, 1.957, 18.428], [2.756, 7.457, 12.83], [9.289, 4.343, 15.116], [0.932, 6.023, 14.935], [4.428, 9.213, 15.492], [5.767, 8.926, 18.632], [1.321, 8.804, 14.988], [10.437, 6.985, 12.493], [5.689, 5.475, 18.578], [6.978, 0.047, 16.771], [0.348, 5.235, 18.073], [8.0, 5.48, 16.218], [7.93, 8.856, 16.192], [4.519, 4.335, 11.806], [6.001, 5.354, 11.368], [5.036, 1.157, 14.825], [2.719, 9.222, 16.292], [1.699, 0.293, 18.761], [-0.068, 7.629, 14.75], [2.542, 7.311, 16.726], [1.959, 2.179, 14.852], [8.619, 8.214, 14.282], [1.942, 3.797, 16.388], [6.784, 3.753, 16.588], [0.463, 1.89, 18.466], [8.994, 3.372, 12.709], [1.644, 5.652, 16.755]]}, "run_times": ["melt and quench of 2 cells with the learned potential PET-MAD, 64 runs (170 atoms): 2,197 to 5,024 s each on 4 vCPUs (AMD EPYC, Intel Xeon).", "r²SCAN relaxation, 128 runs (170 atoms): 110 to 1,292 s each on 16 vCPUs (AMD EPYC, Intel Xeon).", "HSE06 single point, 4 runs (170 atoms): 473 to 808 s each on 16 vCPUs (AMD EPYC, Intel Xeon)."]}